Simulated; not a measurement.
{"material": "amorphous B₁O₀.₉₁N₀.₃₉ on InGaAs₂", "family": "amorphous insulators on silicon, germanium and other cubic channels", "design": {"channel": "InGaAs2", "host": "B", "guest": null, "share": 0.3, "nitrogen": 0.3}, "what": "one periodic stack of amorphous B₁O₀.₉₁N₀.₃₉ and InGaAs₂(001), with two interfaces", "formula": "Ga24In24As40B84N36O84", "method": "A stack is periodic, with two abrupt interfaces on InGaAs₂(001), and has no native oxide, interlayer, hydrogen or fixed charge. Both of the channel's faces end in Ga and In. The insulator has just enough extra anions to take the electrons of the faces' cut bonds. The channel is an unstrained, ordered cell of eight atoms, and not a random alloy. The insulator was melted and quenched between the faces by the learned potential PET-MAD, with every mass set to 25 u, under restraints that keep the channel whole, its back bonds free of anions, the anions apart and the film unpolarised. Then r²SCAN relaxed it for up to about eight steps at one k-point, with the channel's inner planes held, and lined up the two sides by the potentials at their atoms. The insulator's edges are medians over 6 cells of the glass alone, which PET-MAD quenched and r²SCAN relaxed. They are from PBE0 with 1/ε∞ of exact exchange, in one snapshot of PET-MAD's zero-point and 300 K vibrations. The channel's edges are HSE06's at r²SCAN's lattice, with the valence edge raised as spin–orbit coupling raises r²SCAN's. The code is our DFT code, but for the channel's lattice and spin–orbit shift and the glass's ε∞, which are VASP's.", "check_against_measurements": {"summary": "This method failed its check, against internal photoemission from one group on 12 channels and photoemission from seven groups on silicon. Between channels, a change in the insulator's conduction edge over the channel's valence edge was 0.68 eV off (root mean square), where 0.5 was allowed and predicting no change gives 0.70. A change of insulator was 0.69 eV off for electrons, against 0.64, and 0.87 for holes, against 0.92. Without silica, both were about twice as far off as predicting no change. Against internal photoemission, the conduction edges of insulators other than silica lay 0.5 eV too low on silicon, on average, and 0.5 eV too high on germanium. Barriers for holes were 0.7 eV too high on average, and Al₂O₃'s and HfO₂'s on silicon 0.9 to 2.3 eV too high. Nine of the alloy channels weren't compared, SiGe among them. The channel's gap, which the barrier for electrons subtracts, is unchecked, as are the density, the permittivity and the bonds.", "properties": {}}, "caveats": ["The potential feels no long-range field, and it sets where the ions near the interface end up, and so the interface's dipole. Melting eight pairs again in r²SCAN moved their mean barriers by up to 0.7 eV, and the standard errors leave that out.", "A stack has a gap if r²SCAN gives it over 0.3 eV at its one k-point. The others are averaged in, and the mean is unsound if they are the majority.", "By our own rule, a cell is partly crystallised if its cations' strongest Bragg peak is over half a perfect crystal's. Glassy ones have 0.15 to 0.4 of it, and some lie between.", "The hybrid's gaps of these glasses can miss those of real films by about 2 eV either way. Silica's is 9.9 eV against a measured 8.9 (Afanas'ev and Stesmans, 2000)."], "this_stack": {"electron_barrier_ev": null, "hole_barrier_ev": null, "r2scan_gap_at_one_k_point_ev": 0.066}, "mean_of_all_stacks": {"electron_barrier_ev": null, "hole_barrier_ev": null, "percent_with_a_gap": 30.0}, "partly_crystallised": false, "strongest_bragg_peak_of_the_cations": 0.13, "mean_atom_of_the_channel_faces": {"bonds_to_insulator_anions": 1.875, "bonds_to_insulator_cations": 0.125, "bonds_along_the_face": 0.125, "share_with_under_four_bonds": 0.125}, "largest_force_left_ev_angstrom": 0.156, "quench_ps": 13.8, "structure_from_learned_potential": {"lattice_angstrom": [[11.782, 0.0, 0.0], [0.0, 11.782, 0.0], [0.0, 0.0, 36.588]], "sites_fractional": [["Ga", 0.013, 0.0091, 0.39], ["In", 0.2548, 0.2317, 0.3999], ["Ga", 0.0121, 0.4918, 0.3981], ["In", 0.3066, 0.7809, 0.4045], ["Ga", 0.5133, 0.004, 0.3998], ["In", 0.6797, 0.1849, 0.4053], ["Ga", 0.5427, 0.531, 0.3943], ["In", 0.8053, 0.7919, 0.3959], ["As", 0.1288, 0.3693, 0.3607], ["As", 0.3951, 0.1225, 0.3593], ["As", 0.1391, 0.8724, 0.3609], ["As", 0.3983, 0.6351, 0.3613], ["As", 0.6279, 0.3689, 0.363], ["As", 0.878, 0.1413, 0.3632], ["As", 0.6318, 0.8816, 0.361], ["As", 0.9029, 0.6281, 0.361], ["Ga", 0.9992, 0.252, 0.3214], ["In", 0.2547, 0.0035, 0.3195], ["Ga", 0.0141, 0.7564, 0.321], ["In", 0.257, 0.5069, 0.3218], ["Ga", 0.5064, 0.2583, 0.3212], ["In", 0.7593, 0.0118, 0.3204], ["Ga", 0.5099, 0.7573, 0.3207], ["In", 0.7563, 0.5027, 0.3225], ["As", 0.1151, 0.125, 0.2818], ["As", 0.385, 0.375, 0.2818], ["As", 0.1151, 0.625, 0.2818], ["As", 0.385, 0.875, 0.2818], ["As", 0.6151, 0.125, 0.2818], ["As", 0.885, 0.375, 0.2818], ["As", 0.6151, 0.625, 0.2818], ["As", 0.885, 0.875, 0.2818], ["Ga", 0.0, 0.0, 0.2415], ["In", 0.25, 0.25, 0.2415], ["Ga", 0.0, 0.5, 0.2415], ["In", 0.25, 0.75, 0.2415], ["Ga", 0.5, 0.0, 0.2415], ["In", 0.75, 0.25, 0.2415], ["Ga", 0.5, 0.5, 0.2415], ["In", 0.75, 0.75, 0.2415], ["As", 0.1151, 0.375, 0.2013], ["As", 0.385, 0.125, 0.2013], ["As", 0.1151, 0.875, 0.2013], ["As", 0.385, 0.625, 0.2013], ["As", 0.6151, 0.375, 0.2013], ["As", 0.885, 0.125, 0.2013], ["As", 0.6151, 0.875, 0.2013], ["As", 0.885, 0.625, 0.2013], ["Ga", 0.0, 0.25, 0.161], ["In", 0.25, 0.0, 0.161], ["Ga", 0.0, 0.75, 0.161], ["In", 0.25, 0.5, 0.161], ["Ga", 0.5, 0.25, 0.161], ["In", 0.75, 0.0, 0.161], ["Ga", 0.5, 0.75, 0.161], ["In", 0.75, 0.5, 0.161], ["As", 0.1151, 0.125, 0.1208], ["As", 0.385, 0.375, 0.1208], ["As", 0.1151, 0.625, 0.1208], ["As", 0.385, 0.875, 0.1208], ["As", 0.6151, 0.125, 0.1208], ["As", 0.885, 0.375, 0.1208], ["As", 0.6151, 0.625, 0.1208], ["As", 0.885, 0.875, 0.1208], ["Ga", 0.0021, 0.9986, 0.0812], ["In", 0.2538, 0.243, 0.0829], ["Ga", 0.9961, 0.5026, 0.0807], ["In", 0.2449, 0.7512, 0.0799], ["Ga", 0.5042, 0.9955, 0.0837], ["In", 0.7452, 0.2577, 0.08], ["Ga", 0.4992, 0.5031, 0.0815], ["In", 0.7579, 0.7443, 0.0793], ["As", 0.126, 0.3796, 0.0445], ["As", 0.3957, 0.1224, 0.0458], ["As", 0.1194, 0.8853, 0.0382], ["As", 0.3806, 0.6214, 0.0404], ["As", 0.6135, 0.3895, 0.039], ["As", 0.8787, 0.1178, 0.0405], ["As", 0.6161, 0.8747, 0.0431], ["As", 0.889, 0.6223, 0.0334], ["Ga", 0.9943, 0.2609, 0.0141], ["In", 0.2914, 0.9846, 0.0031], ["Ga", 0.0068, 0.7633, 0.9979], ["In", 0.2987, 0.4536, 0.0021], ["Ga", 0.5021, 0.2488, 0.0037], ["In", 0.7084, 0.0294, 0.0029], ["Ga", 0.4811, 0.7704, 0.0044], ["In", 0.7095, 0.5423, 0.995], ["N", 0.5687, 0.7284, 0.6224], ["N", 0.3455, 0.3113, 0.8112], ["O", 0.6748, 0.0119, 0.9421], ["B", 0.1891, 0.8583, 0.4657], ["O", 0.8218, 0.2283, 0.5736], ["N", 0.4406, 0.6423, 0.6565], ["O", 0.1578, 0.5653, 0.5616], ["O", 0.9653, 0.045, 0.5093], ["O", 0.0838, 0.91, 0.4649], ["B", 0.8935, 0.9485, 0.5125], ["N", 0.9949, 0.4031, 0.9066], ["O", 0.8225, 0.683, 0.8419], ["B", 0.5975, 0.1151, 0.5147], ["B", 0.0898, 0.8167, 0.6723], ["B", 0.5562, 0.0948, 0.8827], ["O", 0.6016, 0.8696, 0.8997], ["B", 0.3318, 0.2745, 0.775], ["O", 0.3015, 0.1583, 0.5061], ["N", 0.1312, 0.6133, 0.7933], ["O", 0.25, 0.2715, 0.5746], ["B", 0.1309, 0.5816, 0.9642], ["N", 0.3725, 0.3417, 0.7439], ["B", 0.5833, 0.8834, 0.4996], ["B", 0.3543, 0.0415, 0.8647], ["B", 0.6545, 0.2469, 0.6508], ["O", 0.5492, 0.1547, 0.9159], ["O", 0.976, 0.627, 0.5779], ["B", 0.1897, 0.1686, 0.505], ["B", 0.6881, 0.6456, 0.4435], ["N", 0.3746, 0.31, 0.9802], ["B", 0.376, 0.5799, 0.6819], ["O", 0.2158, 0.297, 0.8624], ["O", 0.1337, 0.2022, 0.4744], ["B", 0.3853, 0.4304, 0.8143], ["B", 0.2377, 0.5522, 0.7872], ["N", 0.1906, 0.834, 0.915], ["B", 0.9104, 0.7635, 0.8434], ["N", 0.0101, 0.7187, 0.6699], ["O", 0.1058, 0.5693, 0.4347], ["B", 0.5596, 0.7182, 0.7844], ["O", 0.1408, 0.1656, 0.9058], ["O", 0.4757, 0.6356, 0.7793], ["B", 0.8998, 0.7265, 0.6496], ["B", 0.4651, 0.6578, 0.6186], ["O", 0.4992, 0.6518, 0.9189], ["B", 0.0949, 0.9057, 0.9245], ["B", 0.0702, 0.6264, 0.8299], ["O", 0.3293, 0.1381, 0.8452], ["O", 0.283, 0.9125, 0.4787], ["B", 0.5041, 0.3471, 0.6278], ["B", 0.4108, 0.1308, 0.499], ["O", 0.9425, 0.553, 0.7055], ["N", 0.409, 0.3446, 0.6104], ["B", 0.8879, 0.8641, 0.9389], ["B", 0.5788, 0.625, 0.9444], ["O", 0.969, 0.8677, 0.7663], ["B", 0.2217, 0.5934, 0.7206], ["B", 0.0664, 0.0392, 0.5921], ["B", 0.5839, 0.3677, 0.8081], ["O", 0.085, 0.9309, 0.5837], ["B", 0.5751, 0.892, 0.8103], ["B", 0.8999, 0.7778, 0.7732], ["O", 0.4297, 0.6093, 0.5873], ["O", 0.6493, 0.9791, 0.8066], ["O", 0.7496, 0.746, 0.4507], ["B", 0.6048, 0.1133, 0.9452], ["O", 0.7677, 0.6243, 0.7272], ["O", 0.1286, 0.8696, 0.642], ["O", 0.5073, 0.4918, 0.4412], ["B", 0.0554, 0.1911, 0.6346], ["B", 0.403, 0.9153, 0.4707], ["N", 0.1151, 0.6937, 0.962], ["N", 0.4046, 0.3844, 0.497], ["B", 0.4997, 0.8864, 0.8776], ["N", 0.6069, 0.3458, 0.6435], ["O", 0.4133, 0.9123, 0.4275], ["O", 0.9281, 0.9101, 0.419], ["N", 0.5621, 0.0076, 0.4998], ["B", 0.7051, 0.0466, 0.8321], ["B", 0.7247, 0.3264, 0.4845], ["O", 0.007, 0.0007, 0.8136], ["N", 0.9427, 0.6642, 0.7613], ["O", 0.125, 0.5352, 0.4979], ["N", 0.2741, 0.5338, 0.7492], ["N", 0.6436, 0.6474, 0.8042], ["B", 0.4034, 0.488, 0.5173], ["O", 0.8354, 0.7329, 0.5486], ["O", 0.1202, 0.0048, 0.9439], ["N", 0.5095, 0.1992, 0.5092], ["N", 0.7792, 0.9507, 0.6357], ["B", 0.3628, 0.4577, 0.734], ["N", 0.3957, 0.8181, 0.894], ["O", 0.8358, 0.9341, 0.5441], ["O", 0.4892, 0.8323, 0.4846], ["N", 0.5066, 0.4577, 0.8134], ["N", 0.691, 0.8301, 0.51], ["B", 0.9821, 0.3484, 0.9368], ["B", 0.0185, 0.6359, 0.6976], ["O", 0.8918, 0.8439, 0.9753], ["N", 0.1298, 0.1299, 0.608], ["O", 0.7849, 0.3024, 0.5158], ["B", 0.8965, 0.3077, 0.444], ["O", 0.14, 0.7395, 0.5917], ["O", 0.9497, 0.2055, 0.4483], ["O", 0.7895, 0.8656, 0.9197], ["O", 0.6195, 0.6815, 0.6901], ["B", 0.1723, 0.1034, 0.9354], ["N", 0.7001, 0.1473, 0.6559], ["O", 0.305, 0.6741, 0.9333], ["B", 0.1984, 0.277, 0.6639], ["N", 0.2754, 0.1821, 0.7538], ["B", 0.7898, 0.8615, 0.6128], ["B", 0.288, 0.8731, 0.8937], ["B", 0.171, 0.1902, 0.5746], ["O", 0.5941, 0.6881, 0.5591], ["O", 0.9874, 0.8736, 0.9187], ["O", 0.5572, 0.8289, 0.7778], ["O", 0.1061, 0.1167, 0.4175], ["O", 0.6963, 0.1304, 0.5339], ["B", 0.0162, 0.0974, 0.5367], ["O", 0.2663, 0.9703, 0.8737], ["B", 0.3352, 0.3661, 0.4649], ["N", 0.0613, 0.5401, 0.8549], ["O", 0.6569, 0.6362, 0.408], ["O", 0.2458, 0.4388, 0.4541], ["B", 0.0347, 0.9574, 0.7808], ["N", 0.1223, 0.1537, 0.5388], ["O", 0.1536, 0.4782, 0.9655], ["B", 0.5463, 0.5713, 0.8022], ["B", 0.089, 0.6436, 0.5772], ["N", 0.2015, 0.7465, 0.4493], ["O", 0.9412, 0.4037, 0.4319], ["O", 0.2427, 0.0232, 0.7124], ["O", 0.8839, 0.8747, 0.8477], ["O", 0.8223, 0.056, 0.8282], ["B", 0.8949, 0.7118, 0.5792], ["B", 0.029, 0.4742, 0.8806], ["N", 0.6117, 0.3713, 0.4845], ["O", 0.9428, 0.2067, 0.6252], ["B", 0.9034, 0.9766, 0.8304], ["B", 0.5072, 0.6108, 0.5587], ["B", 0.295, 0.2454, 0.8407], ["B", 0.1641, 0.5111, 0.4637], ["B", 0.903, 0.1763, 0.5919], ["O", 0.7777, 0.3064, 0.4513], ["O", 0.5018, 0.5334, 0.5314], ["O", 0.2621, 0.6103, 0.6867], ["N", 0.45, 0.0243, 0.486], ["N", 0.8827, 0.8707, 0.4827], ["B", 0.7371, 0.0473, 0.6462], ["N", 0.1283, 0.9962, 0.7583], ["B", 0.3104, 0.2558, 0.7237], ["B", 0.8799, 0.6077, 0.7333], ["B", 0.5541, 0.6905, 0.6602], ["O", 0.1169, 0.8557, 0.7058], ["B", 0.0622, 0.6395, 0.7634], ["B", 0.3056, 0.2546, 0.9549], ["O", 0.6576, 0.5414, 0.9412], ["O", 0.9636, 0.2879, 0.9651], ["B", 0.6228, 0.7508, 0.589], ["O", 0.2117, 0.3397, 0.633], ["O", 0.2583, 0.1407, 0.9589], ["N", 0.6074, 0.1581, 0.9807], ["B", 0.1971, 0.5482, 0.5274], ["B", 0.7324, 0.6638, 0.6942], ["O", 0.1103, 0.6374, 0.7262], ["O", 0.3857, 0.8619, 0.9798], ["O", 0.9926, 0.7346, 0.4449], ["B", 0.2065, 0.7359, 0.9367], ["O", 0.6761, 0.5632, 0.4691], ["B", 0.511, 0.3169, 0.4987], ["B", 0.2963, 0.3216, 0.6066], ["B", 0.1587, 0.9487, 0.7232], ["O", 0.5846, 0.6826, 0.9782], ["O", 0.3057, 0.5154, 0.8148], ["B", 0.117, 0.8415, 0.6061], ["B", 0.7755, 0.8133, 0.4821], ["O", 0.9636, 0.0846, 0.5739], ["B", 0.0611, 0.1715, 0.4473], ["O", 0.2711, 0.3088, 0.9233], ["O", 0.8037, 0.6874, 0.6658], ["B", 0.5946, 0.4788, 0.4648], ["O", 0.7932, 0.7788, 0.7868], ["B", 0.2055, 0.2592, 0.8974], ["B", 0.9771, 0.8573, 0.4539], ["B", 0.2185, 0.0777, 0.7467], ["O", 0.0186, 0.7316, 0.834], ["O", 0.7023, 0.8389, 0.5828], ["N", 0.4652, 0.014, 0.8755], ["N", 0.88, 0.7755, 0.6131], ["O", 0.0934, 0.2249, 0.6677], ["O", 0.3095, 0.5529, 0.5213], ["O", 0.6516, 0.2952, 0.7996], ["B", 0.4029, 0.717, 0.9155], ["B", 0.7522, 0.697, 0.8125], ["O", 0.3556, 0.2776, 0.4426], ["B", 0.7639, 0.2201, 0.5408], ["O", 0.2832, 0.2645, 0.6881], ["B", 0.7646, 0.8342, 0.5443], ["B", 0.6844, 0.9149, 0.9191], ["O", 0.5219, 0.8495, 0.8399], ["O", 0.419, 0.4966, 0.7036], ["B", 0.0972, 0.6906, 0.4432], ["N", 0.6458, 0.1012, 0.8594]]}, "structure_after_r2scan": {"lattice_angstrom": [[11.782, 0.0, 0.0], [0.0, 11.782, 0.0], [0.0, 0.0, 36.588]], "sites_fractional": [["Ga", 0.996, 0.0039, 0.3922], ["In", 0.2303, 0.2277, 0.3977], ["Ga", 0.9887, 0.4919, 0.3957], ["In", 0.2798, 0.7611, 0.4029], ["Ga", 0.4814, 0.0122, 0.4101], ["In", 0.6712, 0.1748, 0.4073], ["Ga", 0.5294, 0.5209, 0.3944], ["In", 0.7849, 0.7882, 0.3957], ["As", 0.1098, 0.3682, 0.3598], ["As", 0.3833, 0.1232, 0.3609], ["As", 0.125, 0.8712, 0.3611], ["As", 0.3898, 0.6287, 0.3601], ["As", 0.6211, 0.3623, 0.3637], ["As", 0.8675, 0.1359, 0.3626], ["As", 0.6113, 0.8866, 0.365], ["As", 0.8885, 0.6311, 0.3591], ["Ga", 0.9908, 0.2442, 0.3208], ["In", 0.2503, 0.9987, 0.3206], ["Ga", 0.0071, 0.7536, 0.3205], ["In", 0.25, 0.4996, 0.3222], ["Ga", 0.5012, 0.2538, 0.3216], ["In", 0.7482, 0.001, 0.3216], ["Ga", 0.5077, 0.757, 0.3221], ["In", 0.7478, 0.4959, 0.3227], ["As", 0.1151, 0.125, 0.2818], ["As", 0.385, 0.375, 0.2818], ["As", 0.1151, 0.625, 0.2818], ["As", 0.385, 0.875, 0.2818], ["As", 0.6151, 0.125, 0.2818], ["As", 0.885, 0.375, 0.2818], ["As", 0.6151, 0.625, 0.2818], ["As", 0.885, 0.875, 0.2818], ["Ga", 0.0, 0.0, 0.2415], ["In", 0.25, 0.25, 0.2415], ["Ga", 0.0, 0.5, 0.2415], ["In", 0.25, 0.75, 0.2415], ["Ga", 0.5, 0.0, 0.2415], ["In", 0.75, 0.25, 0.2415], ["Ga", 0.5, 0.5, 0.2415], ["In", 0.75, 0.75, 0.2415], ["As", 0.1151, 0.375, 0.2013], ["As", 0.385, 0.125, 0.2013], ["As", 0.1151, 0.875, 0.2013], ["As", 0.385, 0.625, 0.2013], ["As", 0.6151, 0.375, 0.2013], ["As", 0.885, 0.125, 0.2013], ["As", 0.6151, 0.875, 0.2013], ["As", 0.885, 0.625, 0.2013], ["Ga", 0.0, 0.25, 0.161], ["In", 0.25, 0.0, 0.161], ["Ga", 0.0, 0.75, 0.161], ["In", 0.25, 0.5, 0.161], ["Ga", 0.5, 0.25, 0.161], ["In", 0.75, 0.0, 0.161], ["Ga", 0.5, 0.75, 0.161], ["In", 0.75, 0.5, 0.161], ["As", 0.1151, 0.125, 0.1208], ["As", 0.385, 0.375, 0.1208], ["As", 0.1151, 0.625, 0.1208], ["As", 0.385, 0.875, 0.1208], ["As", 0.6151, 0.125, 0.1208], ["As", 0.885, 0.375, 0.1208], ["As", 0.6151, 0.625, 0.1208], ["As", 0.885, 0.875, 0.1208], ["Ga", 0.0025, 0.9988, 0.0813], ["In", 0.2516, 0.2458, 0.0825], ["Ga", 0.997, 0.502, 0.0809], ["In", 0.2439, 0.7523, 0.0793], ["Ga", 0.5039, 0.9956, 0.0838], ["In", 0.7467, 0.2566, 0.0802], ["Ga", 0.4979, 0.5035, 0.0817], ["In", 0.7562, 0.7454, 0.0796], ["As", 0.128, 0.3856, 0.0438], ["As", 0.3961, 0.124, 0.047], ["As", 0.1183, 0.8879, 0.0378], ["As", 0.3816, 0.6235, 0.0407], ["As", 0.6155, 0.3904, 0.0405], ["As", 0.8821, 0.1202, 0.0408], ["As", 0.6187, 0.8788, 0.0437], ["As", 0.8887, 0.6235, 0.0348], ["Ga", 0.005, 0.2567, 0.0137], ["In", 0.2918, 0.9889, 0.0036], ["Ga", 0.9995, 0.7671, 0.9985], ["In", 0.2968, 0.4638, 0.9996], ["Ga", 0.5036, 0.2516, 0.0054], ["In", 0.7137, 0.0328, 0.0034], ["Ga", 0.4841, 0.7742, 0.0057], ["In", 0.7116, 0.5441, 0.9974], ["N", 0.5118, 0.7251, 0.6184], ["N", 0.3209, 0.2725, 0.7988], ["O", 0.6787, 0.0145, 0.945], ["B", 0.165, 0.8531, 0.4651], ["O", 0.7894, 0.1987, 0.5741], ["N", 0.3848, 0.6259, 0.6498], ["O", 0.0758, 0.5387, 0.5576], ["O", 0.9311, 0.0427, 0.5085], ["O", 0.0589, 0.9021, 0.4673], ["B", 0.8612, 0.9442, 0.5127], ["N", 0.008, 0.3597, 0.9025], ["O", 0.7721, 0.6441, 0.8325], ["B", 0.564, 0.1093, 0.5101], ["B", 0.0429, 0.7745, 0.6667], ["B", 0.5466, 0.077, 0.8853], ["O", 0.5853, 0.8666, 0.9106], ["B", 0.2913, 0.2326, 0.7639], ["O", 0.2742, 0.1348, 0.4976], ["N", 0.0734, 0.5613, 0.7809], ["O", 0.2391, 0.2572, 0.5661], ["B", 0.1158, 0.579, 0.9642], ["N", 0.3131, 0.3026, 0.7312], ["B", 0.5528, 0.8801, 0.4956], ["B", 0.3481, 0.0144, 0.86], ["B", 0.6308, 0.2574, 0.6389], ["O", 0.5306, 0.1365, 0.9193], ["O", 0.9135, 0.6171, 0.5842], ["B", 0.1648, 0.1604, 0.5006], ["B", 0.6669, 0.6403, 0.4434], ["N", 0.3706, 0.3122, 0.9852], ["B", 0.3179, 0.5491, 0.6703], ["O", 0.2915, 0.2823, 0.8623], ["O", 0.1024, 0.2162, 0.4748], ["B", 0.342, 0.3969, 0.8007], ["B", 0.1814, 0.5054, 0.7735], ["N", 0.1832, 0.8268, 0.9159], ["B", 0.8675, 0.7143, 0.8355], ["N", 0.9499, 0.6912, 0.6647], ["O", 0.0852, 0.5677, 0.4314], ["B", 0.5002, 0.7184, 0.7879], ["O", 0.1895, 0.1538, 0.9001], ["O", 0.406, 0.6452, 0.7846], ["B", 0.8358, 0.7275, 0.651], ["B", 0.4075, 0.6569, 0.6127], ["O", 0.4864, 0.6389, 0.9256], ["B", 0.0951, 0.9086, 0.9238], ["B", 0.0243, 0.5712, 0.8192], ["O", 0.3216, 0.0991, 0.8349], ["O", 0.2601, 0.9084, 0.4769], ["B", 0.503, 0.3573, 0.6026], ["B", 0.3847, 0.1266, 0.4877], ["O", 0.8638, 0.5248, 0.6942], ["N", 0.4143, 0.3577, 0.581], ["B", 0.8839, 0.8693, 0.9387], ["B", 0.5751, 0.6202, 0.9481], ["O", 0.9317, 0.8246, 0.7597], ["B", 0.1597, 0.5472, 0.7071], ["B", 0.0539, 0.0331, 0.5896], ["B", 0.55, 0.3686, 0.8007], ["O", 0.0774, 0.9258, 0.5819], ["B", 0.558, 0.8812, 0.8169], ["B", 0.8543, 0.7407, 0.7653], ["O", 0.3655, 0.6236, 0.5803], ["O", 0.6301, 0.9687, 0.8119], ["O", 0.7249, 0.743, 0.45], ["B", 0.5995, 0.1095, 0.9472], ["O", 0.6977, 0.5951, 0.7221], ["O", 0.0783, 0.8325, 0.6369], ["O", 0.4867, 0.4843, 0.4407], ["B", 0.0446, 0.2014, 0.627], ["B", 0.3762, 0.9052, 0.4647], ["N", 0.1011, 0.6916, 0.9634], ["N", 0.3732, 0.3782, 0.4954], ["B", 0.493, 0.8729, 0.8834], ["N", 0.5949, 0.353, 0.6238], ["O", 0.3831, 0.8907, 0.4239], ["O", 0.9077, 0.9054, 0.4202], ["N", 0.5388, 0.0047, 0.4916], ["B", 0.6952, 0.024, 0.8387], ["B", 0.6972, 0.3273, 0.488], ["O", 0.9817, 0.9461, 0.8088], ["N", 0.8854, 0.6259, 0.7513], ["O", 0.0906, 0.5275, 0.4936], ["N", 0.2184, 0.4939, 0.7357], ["N", 0.587, 0.6327, 0.7979], ["B", 0.3556, 0.4768, 0.5174], ["O", 0.7884, 0.7305, 0.5501], ["O", 0.1304, 0.0088, 0.941], ["N", 0.4779, 0.1937, 0.5025], ["N", 0.7208, 0.9553, 0.6337], ["B", 0.3047, 0.4175, 0.72], ["N", 0.3887, 0.8042, 0.8981], ["O", 0.8003, 0.9316, 0.5439], ["O", 0.4582, 0.8272, 0.4823], ["N", 0.457, 0.4436, 0.8011], ["N", 0.659, 0.8284, 0.5079], ["B", 0.0036, 0.3098, 0.9335], ["B", 0.9508, 0.5977, 0.6881], ["O", 0.8862, 0.8479, 0.9755], ["N", 0.1163, 0.1273, 0.6036], ["O", 0.7532, 0.2857, 0.5181], ["B", 0.8682, 0.3223, 0.444], ["O", 0.0822, 0.7271, 0.5799], ["O", 0.9258, 0.2208, 0.445], ["O", 0.7856, 0.868, 0.9195], ["O", 0.5542, 0.6753, 0.6867], ["B", 0.1941, 0.1004, 0.9328], ["N", 0.6664, 0.1619, 0.6533], ["O", 0.2926, 0.6671, 0.9381], ["B", 0.2125, 0.2548, 0.6516], ["N", 0.2473, 0.1299, 0.7448], ["B", 0.7278, 0.8626, 0.6121], ["B", 0.281, 0.8559, 0.893], ["B", 0.1589, 0.1778, 0.5691], ["O", 0.5272, 0.7095, 0.5535], ["O", 0.984, 0.8866, 0.92], ["O", 0.5092, 0.8309, 0.7853], ["O", 0.0838, 0.1166, 0.4194], ["O", 0.65, 0.1205, 0.5352], ["B", 0.9935, 0.087, 0.5347], ["O", 0.2609, 0.9392, 0.8676], ["B", 0.3072, 0.3594, 0.4631], ["N", 0.0342, 0.4856, 0.8444], ["O", 0.6444, 0.6254, 0.4075], ["O", 0.221, 0.4345, 0.4516], ["B", 0.0036, 0.9076, 0.7749], ["N", 0.1036, 0.1365, 0.5352], ["O", 0.1431, 0.4765, 0.9649], ["B", 0.4853, 0.5638, 0.7962], ["B", 0.0232, 0.627, 0.5739], ["N", 0.1759, 0.7414, 0.4487], ["O", 0.9079, 0.4189, 0.4306], ["O", 0.2175, 0.9618, 0.7069], ["O", 0.8534, 0.8259, 0.8434], ["O", 0.8125, 0.0189, 0.8325], ["B", 0.8376, 0.7063, 0.5822], ["B", 0.019, 0.4247, 0.8729], ["N", 0.5847, 0.3749, 0.4889], ["O", 0.9283, 0.2031, 0.6215], ["B", 0.8813, 0.9297, 0.8284], ["B", 0.4428, 0.63, 0.5516], ["B", 0.3102, 0.2113, 0.8327], ["B", 0.1377, 0.506, 0.4604], ["B", 0.8814, 0.1613, 0.5904], ["O", 0.7536, 0.3201, 0.4548], ["O", 0.4408, 0.555, 0.5237], ["O", 0.2002, 0.5684, 0.6733], ["N", 0.4347, 0.0242, 0.4705], ["N", 0.8563, 0.8636, 0.4837], ["B", 0.6894, 0.0567, 0.6434], ["N", 0.0983, 0.944, 0.7521], ["B", 0.2763, 0.2001, 0.7128], ["B", 0.8116, 0.5763, 0.7245], ["B", 0.495, 0.6807, 0.6555], ["O", 0.0859, 0.7993, 0.7002], ["B", 0.0019, 0.59, 0.752], ["B", 0.3118, 0.256, 0.9573], ["O", 0.6538, 0.5365, 0.9447], ["O", 0.998, 0.2531, 0.9635], ["B", 0.5634, 0.7593, 0.5851], ["O", 0.2716, 0.3151, 0.6272], ["O", 0.2661, 0.1413, 0.9604], ["N", 0.6066, 0.1591, 0.9823], ["B", 0.1414, 0.5226, 0.5275], ["B", 0.6668, 0.6651, 0.6941], ["O", 0.0452, 0.5775, 0.7142], ["O", 0.3824, 0.8609, 0.9825], ["O", 0.967, 0.7281, 0.446], ["B", 0.1951, 0.7314, 0.9387], ["O", 0.6489, 0.564, 0.4705], ["B", 0.4812, 0.3155, 0.4978], ["B", 0.311, 0.3112, 0.5915], ["B", 0.1299, 0.8918, 0.7177], ["O", 0.5881, 0.6824, 0.9812], ["O", 0.2504, 0.4675, 0.8002], ["B", 0.0766, 0.8229, 0.5999], ["B", 0.7475, 0.8095, 0.4815], ["O", 0.947, 0.0719, 0.5728], ["B", 0.035, 0.1824, 0.4463], ["O", 0.2867, 0.3109, 0.9253], ["O", 0.7472, 0.7235, 0.6749], ["B", 0.5691, 0.4777, 0.4663], ["O", 0.7481, 0.7505, 0.7793], ["B", 0.2544, 0.2505, 0.8954], ["B", 0.9521, 0.8508, 0.4553], ["B", 0.1918, 0.0227, 0.7398], ["O", 0.9717, 0.6738, 0.826], ["O", 0.6483, 0.8434, 0.5804], ["N", 0.4538, 0.9991, 0.8767], ["N", 0.8115, 0.7708, 0.6151], ["O", 0.0934, 0.2659, 0.6527], ["O", 0.2518, 0.5022, 0.5312], ["O", 0.6321, 0.3073, 0.7987], ["B", 0.3929, 0.7064, 0.9204], ["B", 0.7016, 0.6697, 0.8041], ["O", 0.3287, 0.2693, 0.4414], ["B", 0.7281, 0.2014, 0.5418], ["O", 0.262, 0.1854, 0.6766], ["B", 0.7244, 0.8338, 0.5431], ["B", 0.6796, 0.9158, 0.9221], ["O", 0.5318, 0.8276, 0.8485], ["O", 0.3609, 0.4601, 0.6899], ["B", 0.0719, 0.6863, 0.4425], ["N", 0.6505, 0.0807, 0.8685]]}, "definitions": "The barrier for holes is the channel's valence edge less the insulator's, and that for electrons is the insulator's conduction edge less the channel's. By our own rule, the glass's valence edge passes over one filled level for every 20 anions, which in oxides usually puts it 0.2 to 0.7 eV under the highest, and with nitrogen can put it further. Its conduction edge passes over up to as many empty levels that are spread over fewer than ten atoms.", "notes_on_the_results": {"why_null": "Most of this design's stacks have no gap, so charge can cross their interfaces and pin the line-up. The mean barriers are left null, as are those of each stack with no gap."}, "run_times": ["r²SCAN and HSE06 on the channel's crystal in our DFT code (8 atoms): 279 s on 16 vCPUs (AMD EPYC).", "melt, quench and vibrations of the glass with PET-MAD, 6 runs (136 atoms): 3,403 to 3,578 s each on 4 vCPUs (AMD EPYC).", "r²SCAN relaxation of the glass in our DFT code, 6 runs (136 atoms): 225 to 454 s each on 16 vCPUs (AMD EPYC).", "levels of the glass in our DFT code, once with HSE06 and twice with dielectric-dependent PBE0, 6 runs (136 atoms): 219 to 426 s each on 16 vCPUs (AMD EPYC, Intel Xeon).", "melt and quench of the insulator on the channel with PET-MAD, 10 runs (292 atoms): 1,083 to 2,457 s each on 16 vCPUs (AMD EPYC, Intel Xeon).", "r²SCAN relaxation of the stack in our DFT code, 10 runs (292 atoms): 338 to 1,257 s each on 16 vCPUs (AMD EPYC, Intel Xeon)."]}